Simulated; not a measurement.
{"formula": "Cu2ZnSiTe3S", "space_group": "Cm", "property": "point defect", "of": {"defect": "Te vacancy", "site": ["Te", "4b", 0.12, 0.2422, 0.7334]}, "method": {"name": "DD-RSH-CAM supercell at one k-point, with the atoms held where r²SCAN left them after a search in PBEsol, and corrected for its size", "program": "VASP 6.6.1, with our DFT code for the band gap and the permittivities, our DFT code for the step to the valence-band top, and pydefect 0.10.1 for the correction", "known_error": "Seven anion vacancies' levels were 0.2 eV from measured ones on average. Any check of this hybrid's levels against measurement, here or in the notes, used r²SCAN's step from the supercell's highest filled level to the valence-band top. None was repeated with the hybrid's own step, which is used here. That step is calculated in our DFT code, and is taken to be the same in VASP."}, "notes": ["Charges from +2 to 0 were calculated, in a supercell of 48 atoms whose images lie 10.8 Å apart. There, at one mean-value k-point, away from Γ, VASP relaxed nine defect structures with PBEsol, and then, with r²SCAN, the best at each charge that the defect held. A relaxation stops, often at its first step in the second functional, once it is predicted to gain under 4 meV more in the first or 8 meV in the second, and that gain is counted. One that runs out of steps may have up to 50 meV left. The size correction (after Kumagai and Oba) uses a static permittivity of 11.8 to 12.3 by axis. Of two sites it is on the one that is lowest at a charge of +2, by 0.08 eV in PBEsol. Its other charges were started only there, and on another site its levels may differ.", "The remaining notes are on the crystal's structure and ground state.", "r²SCAN puts Cu's and Ag's filled d levels too high, so such a compound's gap is typically 0.6 to 1.1 eV too narrow, and can close."], "caution": "Some of these results are doubtful; see the notes after them.", "values": {"host_band_gap_eV": 1.29, "stable_charges": [0], "further_charges_may_be_stable": true, "transition_levels": []}, "structure": {"cell": {"a": 8.15, "b": 8.236, "c": 7.008, "beta": 124.71}, "sites": [["Cu", "4b", 0, 0.2234, 0], ["Zn", "2a", 0.4683, 0, 0.4627], ["Si", "2a", 0.0046, 0, 0.4626], ["Te", "2a", 0.6222, 0, 0.2084], ["Te", "4b", 0.12, 0.2422, 0.7334], ["S", "2a", 0.1074, 0, 0.2331]], "relaxed_in": "r²SCAN", "starting_structure": "a calculated one from the Open Quantum Materials Database"}, "ground_state": {"method": "r²SCAN", "program": "our DFT code", "energy_above_hull_meV_per_atom": 48, "magnetic_order": "none"}, "notes_on_the_results": {"notes": ["VASP then ran DD-RSH-CAM on three of the defect's structures and on the perfect cell, with the atoms held. Those are the states that were stable in r²SCAN or might become so, and the hybrid hasn't tested any other charge. The valence-band top is the perfect cell's highest level, moved by DD-RSH-CAM's own step from its k-point to the true top, and the gap of 1.3 eV is DD-RSH-CAM's by our DFT code. These values leave out spin–orbit coupling, which narrows the ground state's gap by 0.06 eV. The step from the perfect cell's highest filled level to the valence-band top is 0.38 eV, by two DD-RSH-CAM runs in our DFT code on r²SCAN's structures: the perfect supercell at its one k-point, and the crystal's own cell on a k-mesh. Having only one k-point shifts that level, usually downwards through the exact exchange, and counting the step from it cancels that error. DD-RSH-CAM's share of exact exchange falls from 100% at short range to 10% at long range, which is the inverse of the crystal's electronic permittivity, and is half way between at 0.4 Å. In our tests DD-RSH-CAM gives Cu₂O its measured gap, but makes those of CuCl, CuBr and CuI 0.5 to 0.8 eV too wide.", "The defect seems to be neutral at every Fermi level, with no level found in the gap. No positive state was found to be stable in the gap (though the crossing (+2/0) lies only 0.01 eV inside the valence band). No negative state was found to be stable in the gap.", "Counting from the valence-band top, the study from r²SCAN's energies, in HSE06's gap of 1.1 eV, has (+2/0) at 0.05 eV. That puts (+2/0) 1.06 eV below HSE06's conduction-band bottom. Not all of that study's levels are settled.", "At a charge of 0, its nearest Si (at first 2.54 Å away) moves about 0.45 Å inwards, its 2 nearest Cu (at first 2.56 Å away) move about 0.45 Å outwards, and its nearest Zn (at first 2.64 Å away) moves about 0.4 Å outwards.", "No run was made at a negative charge, since the search stops where PBEsol shows no level of the defect's own for more electrons, so such a state isn't ruled out.", "The study in r²SCAN has these doubts, which the hybrid hasn't tested. A separate search, for the crystal's doping limits, found this defect lower, with a formation energy at the valence-band top of 3.62 eV at a charge of −2, though perhaps on another site. So a stable charge or a level may be missing or wrong here."]}, "run_times": {"this_property": ["Our DFT code, r²SCAN DFPT permittivity and Born charges with their ground state (8 atoms, 200 k-points, further k-points of its own for the field's response): 98 s on 16 vCPUs (AMD EPYC).", "Our DFT code, RPA@r²SCAN dielectric matrix at one q-point with its ground state (8 atoms, 4 k-points, 807 empty bands, 150 eV screening cutoff): 29 s on 16 vCPUs (AMD EPYC).", "Our DFT code, DD-RSH-CAM single point (8 atoms, 75 k-points): 1.7 min on 16 vCPUs (AMD EPYC).", "Our DFT code, DD-RSH-CAM's screened stand-in single point with band energies (8 atoms, 75 k-points, bands at 3 k-points): 2.2 min on 16 vCPUs (AMD EPYC).", "Our DFT code, r²SCAN single point (8 atoms, 60 k-points): 8 s on 4 vCPUs (Intel Xeon 6975P-C).", "Our DFT code, HSE06 single point with band energies (8 atoms, 75 k-points, bands at 3 k-points): 1.8 min on 16 vCPUs (AMD EPYC).", "Our DFT code, r²SCAN single point with band energies (8 atoms, 100 k-points, bands at 4 k-points): 17 s on 4 vCPUs (Intel Xeon Platinum 8488C).", "Our DFT code, r²SCAN DFPT Γ-point phonons, permittivity and Born charges with their ground state (8 atoms, 200 k-points, further k-points of its own for the field's response): 2.2 min on 16 vCPUs (AMD EPYC).", "pydefect, finite-size charge corrections, 9 runs: 2 to 3 s each on 4 vCPUs, summing to 19 s.", "Our DFT code, DD-RSH-CAM single point of the perfect supercell for the step to the valence-band top (48 atoms, 1 k-point): 28 s on 16 vCPUs (Intel Xeon).", "Our DFT code, DD-RSH-CAM single point with band edges for the step to the valence-band top (8 atoms, 125 k-points): 47 s on 16 vCPUs (Intel Xeon).", "Its runs, timed or not, include those on the perfect crystal, and the semilocal search for the defect's structures."]}}